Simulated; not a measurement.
{"formula": "C13H11ClF3NO2", "space_group": "P-1", "property": "orbital make-up of the electronic states", "method": {"name": "r²SCAN+rVV10, with Löwdin's projections of the states", "program": "our DFT code", "known_error": "In our tests on 61 crystals, our DFT code and VASP agreed within 0.05 eV on a centre and 1 point on a share nine times in ten, but another choice of orbitals often changes a share by 10 to 60% of itself, and typically moves a centre by 0.1 eV, or by 0.3 for an early metal's d and 0.7 for a metal's p."}, "notes": ["Our DFT code projects the states on free atoms' orbitals, made orthogonal by Löwdin's method, and our own script averages over energy, so counts and shares are approximate.", "A shell's centre is the mean energy of the middle 80% of its filled states, over all its element's atoms, and its marks are the means around their 10% and 90% points. Its count includes its share of the bonds, so a formally empty shell has one too.", "Energies are from the valence-band top, and states are counted down to −12 eV. A shell may have gaps between its marks, so its centre is a mean and needn't be a level. Weight in a distant band can pull a mark far out, and the centre too.", "The shares of the highest filled and the lowest empty state are means over any states that are degenerate with them. Those within 0.3 eV can differ, since a flatter band nearby can outweigh that state.", "The rest of the states lies in shells that aren't named, such as most elements' outer s, or in no orbital, as between the atoms.", "The remaining notes are on the crystal's structure and ground state.", "In a crystal of molecules, the gap in r²SCAN+rVV10 was typically 35 to 45% narrower than by G₀W₀ in our tests."], "caution": "Some of these results are doubtful; see the notes after them.", "values": {"filled_shells": {"C 2p": {"electrons_per_atom": 2.6, "centre_eV": -4.86, "lower_mark_eV": -9.2, "upper_mark_eV": -1.0}, "H 1s": {"electrons_per_atom": 0.7, "centre_eV": -5.08, "lower_mark_eV": -8.8, "upper_mark_eV": -3.0}, "O 2p": {"electrons_per_atom": 4.6, "centre_eV": -3.18, "lower_mark_eV": -6.7, "upper_mark_eV": -0.6}, "N 2p": {"electrons_per_atom": 3.5, "centre_eV": -5.75, "lower_mark_eV": -10.6, "upper_mark_eV": -1.1}, "Cl 3p": {"electrons_per_atom": 5.0, "centre_eV": -3.07, "lower_mark_eV": -6.6, "upper_mark_eV": -1.2}, "F 2p": {"electrons_per_atom": 5.1, "centre_eV": -6.01, "lower_mark_eV": -9.5, "upper_mark_eV": -4.2}}, "shares_within_0.3_eV_of_the_valence_band_top_percent": {"C 2p": 78, "Cl 3p": 15, "O 2p": 4, "F 2p": 1, "H 1s": 1, "the rest": 1}, "shares_within_0.3_eV_of_the_conduction_band_bottom_percent": {"C 2p": 87, "Cl 3p": 3, "F 2p": 2, "O 2p": 1, "H 1s": 1, "the rest": 5}, "shares_of_the_highest_filled_state_percent": {"C 2p": 75, "Cl 3p": 20, "O 2p": 2, "F 2p": 2, "the rest": 1}, "shares_of_the_lowest_empty_state_percent": {"C 2p": 87, "Cl 3p": 4, "F 2p": 3, "O 2p": 1, "H 1s": 1, "the rest": 5}}, "structure": {"cell": {"a": 8.114, "b": 9.148, "c": 9.295, "alpha": 63.65, "beta": 79.99, "gamma": 89.07}, "sites": [["C", "2i", 0.0502, 0.273, 0.2139], ["C", "2i", 0.1016, 0.6296, 0.8112], ["C", "2i", 0.2016, 0.804, 0.0636], ["C", "2i", 0.2059, 0.0955, 0.8537], ["C", "2i", 0.2168, 0.6782, 0.359], ["C", "2i", 0.2194, 0.9292, 0.8948], ["C", "2i", 0.2243, 0.2123, 0.6925], ["C", "2i", 0.2491, 0.8161, 0.1891], ["C", "2i", 0.2464, 0.885, 0.7663], ["C", "2i", 0.262, 0.1666, 0.5671], ["C", "2i", 0.2724, 1.0023, 0.6044], ["C", "2i", 0.4093, 0.6513, 0.8088], ["C", "2i", 0.4319, 0.4812, 0.8299], ["H", "2i", 0.0323, 0.1721, 0.337], ["H", "2i", 0.075, 0.2196, 0.129], ["H", "2i", 0.1576, 0.353, 0.1952], ["H", "2i", 0.1426, 0.6858, 0.093], ["H", "2i", 0.1778, 0.1331, 0.9498], ["H", "2i", 0.2078, 0.3389, 0.6656], ["H", "2i", 0.2811, 0.2572, 0.4406], ["H", "2i", 0.2999, 0.9645, 0.508], ["H", "2i", 0.3557, 0.3909, 0.9426], ["H", "2i", 0.3954, 0.4659, 0.7298], ["H", "2i", 0.4359, 0.5393, 0.168], ["O", "2i", 0.0976, 0.4863, 0.84], ["O", "2i", 0.4731, 0.2601, 0.2036], ["N", "2i", 0.25, 0.715, 0.7999], ["Cl", "2i", 0.3495, 0.9832, 0.1834], ["F", "2i", 0.1134, 0.7198, 0.4633], ["F", "2i", 0.1468, 0.543, 0.366], ["F", "2i", 0.3589, 0.6363, 0.4209]], "relaxed_in": "r²SCAN+rVV10", "starting_structure": "a measured one from the Crystallography Open Database"}, "ground_state": {"method": "r²SCAN+rVV10", "program": "our DFT code", "energy_above_hull_meV_per_atom": 291, "magnetic_order": "none"}, "notes_on_the_results": {"notes": ["What a shell has below the lowest energy that is counted, as in the 2s bands of N, O and F, is left out, so its count can be short. That limit may run through a band here, so the marks and centres of N 2p may depend on it.", "The remaining notes are on the crystal's structure and ground state.", "Its volume ends 9% smaller than in the measured structure from which it began. The calculation leaves out thermal and zero-point expansion."]}, "run_times": {"this_property": ["Our DFT code, r²SCAN+rVV10 single point with density of states (62 atoms, 36 k-points, 7×7×7 k-mesh for the density of states): 6.7 min on 16 vCPUs (Intel Xeon)."]}}